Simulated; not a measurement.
{"formula": "SrRu2O6", "space_group": "P6_3/mcm", "property": "lattice thermal conductivity", "of": {"temperature_K": 600}, "method": {"name": "the phonons' Boltzmann equation with three-phonon, four-phonon and isotope scattering but none by spins, and wave-like tunnelling between branches, on forces from r²SCAN", "program": "The DFT code, phono3py 4.13 and FourPhonon 1.3, with our own scripts for the force constants", "known_error": "In our test of r²SCAN near 300 K on 44 crystals that are bonded in three dimensions, it lay typically 13% above single crystals' measured values and 50% above polycrystals', and one in ten was off by a factor of 2. None of those was a metal or a magnet, or held hydrogen."}, "notes": ["The crystal is taken as perfectly ordered, and any mixing of its elements on one kind of site, as in a solid solution, would usually lower the conductivity, and greatly if their masses differ widely.", "The conductivity is a mean over directions, for the perfect lattice as it is at 0 K, whether or not that survives to this temperature.", "The force constants were fitted to the forces in 52 randomly displaced supercells, with Born charges found by perturbation theory with PBEsol+U, on the crystal as relaxed in that, with a U of 3.5 eV on Ru.", "The forces are those of the antiferromagnetic state that was calculated, at 0 K. Heat that the spins carry is left out, and so is their scattering of phonons. That scattering would lower the lattice's part, above all where the spins are disordered. In our test at 300 K, MnF₂, MnO and MnTe, and NiO and Fe₂O₃ with a U, came out at 0.7 to 1.4 times their measured conductivities, but Cr₂O₃ at 3.4 times.", "The strongest bonds set the cubic forces' share, which says little of a loosely held atom.", "The carriers' medians are weighted by the heat that each mode carries, and that of the free path needn't be the product of the other two. These medians follow whichever modes still carry the heat, so more scattering can raise them.", "Branches are counted from the lowest at each wavevector.", "The phonons' mesh has 405 wavevectors, and a listed mode's share of the heat is that of all its equivalent wavevectors together. The modes nearest Γ also stand for the longer waves that the mesh misses, so their shares, and those of the lowest frequencies, depend on the mesh.", "Tunnelling between branches is in the conductivity, and is left out of the shares of the heat and of the medians.", "The grains' walls are taken to scatter every phonon. The values by axis within one grain have the bulk crystal's tunnelling.", "The heat capacity and the diffusivity too are the vibrations' alone.", "Wavevectors q are in the reciprocal axes of the conventional cell.", "The remaining notes are on the crystal's structure and ground state.", "r²SCAN can choose the wrong magnetic order, or give one to a crystal that really has none."], "caution": "Some of these results are doubtful; see the notes after them.", "structure": {"cell": {"a": 5.203, "c": 10.598}, "sites": [["Sr", "2a", 0, 0, 0.25], ["Ru", "4d", "1/3", "2/3", 0], ["O", "12k", 0.3779, 0, 0.0994]], "relaxed_in": "r²SCAN", "starting_structure": "a calculated one from the Open Quantum Materials Database"}, "values": {"conductivity_W_per_m_K": 3.7, "conductivity_by_axis_W_per_m_K": {"a": 4.4, "b": 4.4, "c": 2.3}, "isotopically_pure_conductivity_W_per_m_K": 3.7, "conductivity_in_100_nm_grains_W_per_m_K": 3.0, "conductivity_by_axis_within_one_100_nm_grain_W_per_m_K": {"a": 3.6, "b": 3.6, "c": 1.9}, "frequency_below_which_heat_is_carried_in_100_nm_grains_cm-1": {"50%": 78, "90%": 283}, "percent_of_heat_by_the_lowest_three_branches_in_100_nm_grains": 47, "lattice_thermal_diffusivity_mm2_per_s": 1.3, "isochoric_heat_capacity_MJ_per_m3_K": 2.78, "heat_carriers": {"median_free_path_nm": 11, "median_speed_km_per_s": 2.6, "median_lifetime_ps": 4.1, "percent_of_heat_capacity_that_carries_half_the_heat": 1.9}, "frequency_below_which_heat_is_carried_cm-1": {"50%": 67, "90%": 258}, "percent_of_heat_by_frequency_cm-1": {"0 to 50": 26, "50 to 100": 46, "100 to 150": 10, "150 to 200": 7, "200 to 250": 1, "250 to 300": 4, "300 to 350": 2, "over 350": 4}, "percent_of_heat_by_branch": {"1": 13, "2": 24, "3": 18, "4": 8, "5": 9, "6": 3, "7 to 54": 25}, "modes_that_carry_the_most_heat": [{"branch": 3, "at": "q = (1/9, 0, 0)", "equivalent_wavevectors": 6, "frequency_cm-1": 52, "speed_km_per_s": 6.1, "lifetime_ps": 13, "percent_of_heat": 7.2}, {"branch": 2, "at": "q = (1/9, 0, 0)", "equivalent_wavevectors": 6, "frequency_cm-1": 24, "speed_km_per_s": 2.7, "lifetime_ps": 50, "percent_of_heat": 5.4}, {"branch": 3, "at": "q = (1/9, 0, 1/5)", "equivalent_wavevectors": 12, "frequency_cm-1": 56, "speed_km_per_s": 5.0, "lifetime_ps": 6.8, "percent_of_heat": 4.0}, {"branch": 2, "at": "q = (1/9, 0, 1/5)", "equivalent_wavevectors": 12, "frequency_cm-1": 28, "speed_km_per_s": 2.7, "lifetime_ps": 18, "percent_of_heat": 3.0}, {"branch": 2, "at": "q = (1/9, 0, 2/5)", "equivalent_wavevectors": 12, "frequency_cm-1": 41, "speed_km_per_s": 2.7, "lifetime_ps": 22, "percent_of_heat": 2.9}, {"branch": 1, "at": "q = (1/9, 0, 1/5)", "equivalent_wavevectors": 12, "frequency_cm-1": 27, "speed_km_per_s": 2.6, "lifetime_ps": 17, "percent_of_heat": 2.8}, {"branch": 3, "at": "q = (0, 0, 1/5)", "equivalent_wavevectors": 2, "frequency_cm-1": 28, "speed_km_per_s": 4.4, "lifetime_ps": 31, "percent_of_heat": 2.3}, {"branch": 2, "at": "q = (1/9, 1/9, 1/5)", "equivalent_wavevectors": 12, "frequency_cm-1": 44, "speed_km_per_s": 2.8, "lifetime_ps": 11, "percent_of_heat": 1.6}], "heat_capacity_weighted_anharmonic_linewidth_percent_of_frequency": 2.9, "cubic_forces_at_classical_thermal_displacements_percent_of_harmonic": 23, "four_phonon_percent_of_heat_carrying_phonons_scattering": 10, "tunnelling_percent_of_conductivity": 10}, "ground_state": {"method": "r²SCAN", "program": "dft", "energy_above_hull_meV_per_atom": 0, "magnetic_order": "antiferromagnetic"}, "notes_on_the_results": {"notes": ["The conductivity would be 10% higher without four-phonon scattering, and unchanged in the relaxation-time approximation.", "Our own correction for the longest sound waves, which phono3py's mesh samples poorly, gives 10% of the conductivity.", "Tunnelling isn't calculated again for the mean values without four-phonon scattering, with one isotope of each element and in grains, but is held at 0.37 W/(m K).", "By the fitted force constants, the lowest optical mode at Γ is 58 cm⁻¹, moving the atoms mostly perpendicular to c, with 68% of its kinetic energy on Ru and 32% on O; and the lowest mode of the waves that double the cell, at A, is 37 cm⁻¹, moving the atoms mostly perpendicular to c, with 57% of its kinetic energy on Ru, 27% on O and 16% on Sr. Under 40 cm⁻¹ the fit can be off by tens of cm⁻¹, and can hide a weak instability.", "A separate calculation of its harmonic spectrum, by frozen waves, found no imaginary mode at its own wavevectors.", "The remaining notes are on the crystal's structure and ground state.", "Without a U, the gap in r²SCAN of a compound with moments on an open d shell can be several times too narrow.", "The ground state leaves out spin–orbit coupling, which is strong on Ru, and can change or remove the moments, and with them the order and any gap."]}, "run_times": {"this_property": ["Drawing of randomly displaced supercells: 2 s on 4 vCPUs (AMD EPYC).", "r²SCAN single point, 56 runs (spin-polarised): from 17 s (54 atoms, 2×2×2 k-mesh) to 89 s (90 atoms, 12 k-points) on 16 vCPUs (AMD EPYC), summing to 40 min.", "PBEsol+U single point, 2 runs (18 atoms, spin-polarised): 15 s (75 k-points) and 34 s (196 k-points) on 4 vCPUs (AMD EPYC).", "PBEsol+U relaxation (18 atoms, 75 k-points, spin-polarised, 6 steps): 14 s on 16 vCPUs (AMD EPYC).", "PBEsol+U single point with band energies, 2 runs (18 atoms, 196 k-points, spin-polarised): 16 s (bands at 27 k-points) and 19 s (bands at 37 k-points) on 16 vCPUs (AMD EPYC).", "PBEsol+U single point with band energies (18 atoms, 196 k-points, bands at 13 k-points, spin-polarised): 49 s on 4 vCPUs (AMD EPYC).", "PBEsol+U DFPT permittivity and Born charges with their ground state (18 atoms, 108 k-points, 256-point k-mesh for the field's response in a reduced basis, spin-polarised): 3.0 min on 16 vCPUs (AMD EPYC).", "phono3py and FourPhonon, phonon Boltzmann transport with three-phonon scattering and randomly sampled four-phonon processes, after a fit of force constants to given forces (18 atoms, 405 three-phonon q-points): 3.4 min on 16 vCPUs (AMD EPYC).", "Together these used 13 vCPU-hours."]}}